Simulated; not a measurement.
{"formula": "EuMg2Sb2", "space_group": "P-3m1", "property": "the gap and the moments in a hybrid functional", "method": {"name": "a hybrid functional, starting from the crystal as relaxed in r²SCAN+rVV10", "program": "our DFT code", "settings": {"hybrid": "PBE0"}, "run_in": "PBE0", "as_run": ["Our DFT code calculated the crystal as relaxed in r²SCAN+rVV10, with no atom moved and in its magnetic order, in PBE0, which has 25% exact exchange at every range, with the rest of exchange and correlation from PBE."], "in_general": "Bands and any moments are made self-consistent in the hybrid from the ground state's magnetic order, with atoms held and without spin–orbit coupling. The less a crystal screens, the more exact exchange it needs. In our tests against 125 nonmagnetic solids' measured gaps, HSE06 was mostly nearer where PBE0 gave under 5 eV, which averaged 0.5 too wide. PBE0 was nearer above. Beyond 6.5 eV both fell short. Our DFT code gives the levels and the moments, and our own scripts find the band edges among them.", "caveats": ["With divalent europium a hybrid's gap can depend on the code. In HSE06, on the same structures of 18 such crystals, VASP's gap was 6 to about 75% narrower than that of our DFT code, with a median of 13%. The difference was mostly about 0.2 eV, so it matters most in narrow gaps. Our DFT code is probably nearer to HSE06's own result, since its all-electron and PAW gaps agreed within 3% in three such crystals, though no independent code has confirmed that."]}, "notes": ["Our DFT code calculated the crystal as relaxed in r²SCAN+rVV10, with no atom moved and in its magnetic order, in PBE0, which has 25% exact exchange at every range, with the rest of exchange and correlation from PBE."], "structure": {"cell": {"a": 4.684, "c": 7.655}, "sites": [["Eu", "1a", 0, 0, 0], ["Mg", "2d", "1/3", "2/3", 0.3695], ["Sb", "2d", "1/3", "2/3", 0.7487]], "relaxed_in": "r²SCAN+rVV10", "starting_structure": "a measured one from the Crystallography Open Database"}, "values": {"band_gap_by_PBE0_in_eV": 1.65}, "notes_on_the_results": {"notes": ["Band gap (PBE0): 1.65 eV, indirect. The least direct gap is 2.43 eV. That is in the zone of the magnetic cell, which is twice as large as the crystal's primitive cell and folds its bands. r²SCAN+rVV10's own gap is 0.12 eV, and its least direct gap is 0.25 eV. With divalent europium this gap depends on the code: VASP's is usually narrower than our DFT code's.", "Moments in PBE0: Eu 6.96 (6.92 before) μB, with a net moment of 0.00 μB per formula unit."]}, "run_times": {"this_calculation": ["Our DFT code, PBE0 single point (10 atoms, 36 k-points, spin-polarised): 35 s on 16 vCPUs (Intel Xeon).", "Our DFT code, PBE0 single point with band energies, 2 runs (10 atoms, 36 k-points, spin-polarised): 36 s (bands at 3 k-points) and 47 s (bands at 5 k-points) on 16 vCPUs (AMD EPYC).", "Together these used 31 vCPU-minutes."]}}